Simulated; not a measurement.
{"formula": "CeS", "space_group": "Fm-3m", "property": "an error bar on a formation energy", "method": {"name": "BEEF-vdW's ensemble, starting from the crystal as relaxed in r²SCAN", "program": "VASP 6.6.1", "settings": {"compare": "elements"}, "run_in": "BEEF-vdW", "as_run": ["Energies in BEEF-vdW, by VASP. Each spread is one standard deviation over its ensemble of functionals, with the structures and densities held.", "The crystal was relaxed again in BEEF-vdW, from its ground state's magnetic order, and its volume stayed as it was."], "by_quantity": ["formation energy: BEEF-vdW, with its ensemble's spread"], "in_general": "The crystal, its elements and competing phases are relaxed in BEEF-vdW, a trained functional with an ensemble of variants (Wellendorff et al., 2012). Of our 124 nonmagnetic compounds, 65% had a measured enthalpy within one spread. BEEF-vdW's formation enthalpies were 0.18 eV per atom too shallow for insulators, 0.12 for carbides, nitrides and borides, and about right for intermetallics. The spread misses errors that all variants share, as in NiO. VASP gives the energies, their parts, forces and stresses, and ASE makes the ensemble's members from the parts. Our own scripts step the structures to their minima, take differences between phases, and work out the members' spread and shares.", "caveats": ["The ground state's runs didn't search the filling of the open d or f shell, so a state of lower energy, perhaps with a gap, may have been missed."]}, "notes": ["Energies in BEEF-vdW, by VASP. Each spread is one standard deviation over its ensemble of functionals, with the structures and densities held.", "It wasn't set against any competing phase.", "All the ensemble's functionals are GGAs, so its spread leaves out what a U or exact exchange would do to d or f electrons with moments. Our 124 test compounds had no moments."], "structure": {"cell": {"a": 5.808}, "sites": [["Ce", "4a", 0, 0, 0], ["S", "4b", 0.5, 0.5, 0.5]], "relaxed_in": "r²SCAN", "starting_structure": "a measured one from the Crystallography Open Database"}, "values": {"formation_energy_in_BEEF-vdW_in_eV_per_atom": -2.103, "spread_of_the_formation_energy_over_BEEF-vdW's_ensemble_in_eV_per_atom": 0.17}, "notes_on_the_results": {"notes": ["The crystal was relaxed again in BEEF-vdW, from its ground state's magnetic order, and its volume stayed as it was.", "Formation energy: −2.103 eV per atom, with a spread of 0.170, from fcc Ce (space group Fm-3m) and orthorhombic S₈ (space group Fddd)."], "on_the_method": {"uncertainty_of_the_calculation": {"formation energy": "0.17 eV per atom"}}}, "run_times": {"this_calculation": ["VASP, BEEF-vdW single point, 2 runs (8 atoms, spin-polarised): 51 s (32 k-points, light settings) and 2.8 min (245 k-points) on 16 vCPUs (Intel Xeon).", "The learned potential PET-OMat, finite-difference Hessian to precondition DFT's relaxation (8 atoms): 11 s on 4 vCPUs (AMD EPYC).", "VASP, BEEF-vdW relaxation (8 atoms, 5×5×5 k-mesh, spin-polarised, 3 steps): 5.0 min on 16 vCPUs (Intel Xeon).", "VASP, BEEF-vdW single point with its error ensemble, 2 runs: 17 s (1 atom, 16×16×16 k-mesh) and 3.8 min (8 atoms, 245 k-points, spin-polarised) on 16 vCPUs (AMD EPYC).", "VASP, BEEF-vdW single point with its error ensemble (32 atoms, 32 k-points): 2.8 min on 32 vCPUs (AMD EPYC).", "Together these used 4.9 vCPU-hours."]}}